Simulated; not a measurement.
{"property": "binding of a point defect to a dislocation", "host": "Si", "host_structure": "diamond-cubic", "dislocation": "perfect screw dislocation", "burgers_vector": "1/2⟨110⟩, 3.85 Å long", "line": "⟨110⟩", "form": "glide set, reconstructed with a double period, which in r²SCAN lies 0.08 eV/Å above the lowest form found", "defect": "B in place of Si", "series": ["Substitutes for Si, and its vacancy, at the perfect screw dislocation (glide set) in Si, by defect", "B in place of Si at the dislocations of Si, by dislocation", "Substitutional B at the perfect screw dislocation (glide set) in diamond-cubic elements, by host"], "definition": "The defect's energy in the perfect crystal less that at its best place found at the core, each over the same cell without it, so that a positive value means attraction. The defect is defined by the atoms added and removed, and may take any shape. The main value has the Fermi level at the middle of each method's own gap, and on each side the charge that HSE06 makes stable there, among those found. The cores' own bands keep their filling.", "cell": "A periodic cell of 576 atoms, 15.4 Å long along the line, has two straight dislocations of opposite sign. Each lies 19 Å from the nearest other, and the cell was strained to cancel its mean stress, except along the line. They were begun undissociated, and the cell is too small for widely split partials. One dislocation takes the defect.", "method": "Plane-wave PAW DFT in our DFT code, at 0 K, with no vibrations or spin–orbit coupling. Every run has a cutoff of 330 eV (the middle of its fade, and below the program's default for many elements) and Gaussian smearing of 0.01 eV. r²SCAN relaxed the structures, at its own lattice. The values in HSE06 and a dielectric-dependent r²SCAN hybrid (8.5% exact exchange, which is 1/ε∞ in r²SCAN) are single points on those. Each supercell's energy follows our DFT code's search for lower electronic states, magnetic ones included. The reference is a perfect supercell of 576 atoms with the same length along the line. Forces are under 0.02 eV/Å, at the k-point (¼, ¼, ¼). Charged cells have Kumagai and Oba's correction, with r²SCAN's static permittivity (a mean of 11.7), and the two cells are aligned by the potential at the atoms farthest from the cores. A charge counts only where our own test finds its carriers bound to the defect, and not spread through the cell or along a core. A carrier that only a hybrid's own relaxation would trap is missed.", "search": "At the core the learned potential PET-MAD made 63 relaxations, from unlike sites and from random leaps. At each charge of the main search another learned potential relaxed 40 starts. DFT relaxed 13 structures: the lowest of those and some sites picked for their strain or bonding, and at other charges its own lowest and some with a bond opened. The perfect crystal was searched likewise, with 3 in DFT.", "known_errors": "This kind of calculation missed its small check against measurements. In Si, r²SCAN binds neutral O 44% and neutral B 90% more strongly than measured, and neutral Au 53% more weakly, though measurements average over sites. A weaker check of sites, mostly against images of nitride alloys, passed with 9 of 10: in eight cases in GaN, AlN and diamond (four from one experiment) r²SCAN puts the solute on the observed side of the core, as its size alone would, and in GaN it picks the dislocation that gathers more Al, but not the one that gathers more Mg. Binding energies in other hosts, and the charge levels, are unchecked. In 15 repeats, a cell with 1.8 times the atoms changed r²SCAN's binding by 0.025 eV (3%) on average, and by up to 0.08 eV (20%) for a charged dopant in GaAs. In 5, a longer line changed it by 0.016 eV (1%) on average. In 29 random cases, two searches from different seeds, one twice as wide and neither with exchanges of atoms, gave main values within 0.05 eV in 25. For a vacancy and an interstitial in SiC they differed by 0.6 and 0.7 eV (19 and 66%). In 6 cases the energy at some charge differed by over 0.1 eV, so the other charges and the levels are less sure. On 67 bindings in 14 semiconductors, r²SCAN in VASP differed by 0.024 eV (2%) on average, and at most by 0.18 eV (43%), for Cu in InP. That leaves out five in which VASP ended in another spin state, and those in which it gave no value. In 58 tests of r²SCAN, PBEsol and RPBE on small cells, these settings gave forces within 0.5% of those at 600 eV with the default cores.", "charge": {"at_the_core": -1, "in_the_perfect_crystal": -1}, "binding_energy_eV": {"r²SCAN": 0.07, "HSE06": 0.07, "dielectric-dependent r²SCAN hybrid": 0.07}, "agreement": "All find attraction. They span 0.00 eV, or 0% of their mean size.", "by_charge": {"+1": {"r²SCAN at the core": "leaves holes in a band", "r²SCAN in the perfect crystal": "leaves holes in a band"}, "0": {"r²SCAN at the core": "leaves holes in a band", "r²SCAN in the perfect crystal": "leaves holes in a band"}, "−1": {"r²SCAN at the core": "4 Si at 2.03–2.12 Å, 0.0 μB", "r²SCAN in the perfect crystal": "4 Si at 2.08 Å, 0.0 μB", "binding_eV": {"r²SCAN": 0.07, "HSE06": 0.07}}}, "charge_levels": {"about": "Transitions between the charges that count, in eV above the perfect crystal's valence edge, so with no shallow, hydrogen-like ones. HSE06 has only the charges that r²SCAN makes stable in or near its gap, at the core or in the crystal. The core's are given only within the window in which the clean core stays neutral, as judged by the clean array's bands and by opening a bond to trap two carriers.", "r²SCAN": {"crystal's_gap": 0.77, "in_the_perfect_crystal": "none found", "window": [0.21, 0.57], "at_the_core": "none found", "binding_eV_with_the_Fermi_level_at_the_window's_ends": [0.07, 0.07]}, "HSE06": {"crystal's_gap": 1.15, "in_the_perfect_crystal": "none found", "window": [0.22, 0.95], "at_the_core": "none found", "binding_eV_with_the_Fermi_level_at_the_window's_ends": [0.07, 0.07]}}, "by_place": {"about": "r²SCAN's binding at each unlike place that it relaxed, with the charge −1 there and in the perfect crystal.", "columns": ["x from the core's middle (Å)", "y", "the clean site's volume (% over the crystal's)", "nearest atoms", "binding (eV)"], "rows": [[-4.1, 0.4, -3.7, "4 Si at 2.03–2.12 Å", 0.07], [1.8, -3.7, -3.5, "4 Si at 2.04–2.12 Å", 0.06], [2.9, 0.4, -0.7, "4 Si at 2.04–2.13 Å", 0.04], [4.0, -2.8, 0.2, "4 Si at 2.08–2.09 Å", -0.01], [-9.4, -9.8, 0.1, "4 Si at 2.08–2.09 Å", -0.02, "between the dislocations"], [0.7, -2.8, 4.9, "4 Si at 2.08–2.13 Å", -0.27], [0.8, -0.6, 4.7, "4 Si at 2.04–2.28 Å", -0.28]]}, "structures_in_r²SCAN": {"about": "Of the main states. Atoms are given in Å from the guest, with z along the line, and at the core y normal to {111}. The crystal's nearest neighbours are 2.36 Å apart. A Löwdin charge depends on its basis, and suits only a comparison of the two places.", "clean_core": {"period_ang": 7.7, "in_7.70_ang_of_line": {"rings_of_3_4_5_or_7_atoms": {"5": 4, "7": 8}, "atoms_without_their_four_usual_neighbours": {}}, "shortest_and_longest_bonds_ang": {"Si–Si": [2.29, 2.52]}, "least_and_greatest_bond_angle_deg": [92, 126]}, "at_the_core": {"ang_from_the_core's_middle": 4.1, "clean_site's_Voronoi_volume_percent_over_the_crystal's": -3.7, "clean_site's_neighbours": {"Si": 4}, "electron's_potential_energy_at_the_clean_site_over_the_far_atoms'_eV": 0.09, "nearest_atoms": "4 Si at 2.03–2.12 Å", "ang_off_its_site": 0.02, "host_atoms_that_moved_over_0.3_bonds": 0, "Lowdin_charge_e": -0.76, "moment_added_to_the_cell_muB": 0.0, "charge_correction_eV": 0.06, "atoms": ["B 0.00 0.00 0.00", "Si -1.90 -0.72 0.09", "Si 1.03 -0.72 -1.61", "Si 0.05 2.08 -0.26", "Si 1.11 -0.68 1.67", "Si 3.26 0.12 0.98", "Si 3.23 0.08 -1.52", "Si 1.35 -3.08 -1.27", "Si -1.03 3.08 1.60", "Si -3.15 -0.03 -1.84", "Si -1.98 -3.09 0.42", "Si -3.15 -0.04 1.95", "Si 0.19 -0.01 3.77", "Si 0.20 0.00 -3.79", "Si -1.02 3.07 -2.16", "Si 2.18 3.18 -0.57", "Si 1.32 -3.01 2.48"]}, "in_the_perfect_crystal": {"nearest_atoms": "4 Si at 2.08 Å", "ang_off_its_site": 0.0, "host_atoms_that_moved_over_0.3_bonds": 0, "Lowdin_charge_e": -0.76, "moment_added_to_the_cell_muB": 0.0, "charge_correction_eV": 0.06, "atoms": ["B 0.00 0.00 0.00", "Si -1.96 -0.69 0.00", "Si 0.00 2.08 0.00", "Si 0.98 -0.69 1.70", "Si 0.98 -0.69 -1.70", "Si -2.19 -3.07 0.00", "Si -1.08 3.08 1.87", "Si -1.08 3.08 -1.87", "Si -3.27 -0.01 1.87", "Si -3.27 -0.01 -1.87", "Si 2.16 3.08 0.00", "Si 1.09 -3.07 1.90", "Si 3.26 -0.01 1.90", "Si 1.09 -3.07 -1.90", "Si 3.26 -0.01 -1.90", "Si 0.01 -0.01 3.78", "Si 0.01 -0.01 -3.78"]}}, "run_times": ["r²SCAN relaxation of the host alone in the dipole's cell, with a search for lower electronic states, in our DFT code (576 atoms): 301 s on 32 vCPUs (AMD EPYC).", "a search of a defect's sites and shapes, with the learned potential PET-MAD, 2 runs (576 atoms): 214 to 228 s each on 16 vCPUs (AMD EPYC).", "r²SCAN relaxation of the defect in the dipole's cell, with a search for lower electronic states, in our DFT code, 13 runs (576 atoms): 25 to 53 s each on one H100.", "relaxations with a learned potential, and not DFT, 6 runs (576 atoms): 5 to 7 s each on one shared H100.", "HSE06 single point of the defect in the dipole's cell, with a search for lower electronic states, in our DFT code (576 atoms): 46 s on one H100.", "HSE06 single point of the host alone in the dipole's cell, with a search for lower electronic states, in our DFT code (576 atoms): 44 s on one H200.", "r²SCAN relaxation of carriers that the clean core traps, in the dipole's cell, with a search for lower electronic states, in our DFT code, 2 runs (576 atoms): 362 to 719 s each on 32 vCPUs (AMD EPYC).", "dielectric-dependent r²SCAN hybrid single point of the defect in the dipole's cell, with a search for lower electronic states, in our DFT code (576 atoms): 61 s on one H100.", "dielectric-dependent r²SCAN hybrid single point of the host alone in the dipole's cell, with a search for lower electronic states, in our DFT code (576 atoms): 59 s on one H200.", "r²SCAN relaxation of the host alone in the perfect supercell, with a search for lower electronic states, in our DFT code (576 atoms): 321 s on 32 vCPUs (AMD EPYC).", "r²SCAN relaxation of the defect in the perfect supercell, with a search for lower electronic states, in our DFT code, 3 runs (576 atoms): 310 to 708 s each on 32 vCPUs (AMD EPYC).", "HSE06 single point of the defect in the perfect supercell, with a search for lower electronic states, in our DFT code (576 atoms): 45 s on one H200.", "HSE06 single point of the host alone in the perfect supercell, with a search for lower electronic states, in our DFT code (576 atoms): 47 s on one H100.", "dielectric-dependent r²SCAN hybrid single point of the defect in the perfect supercell, with a search for lower electronic states, in our DFT code (576 atoms): 60 s on one H200.", "dielectric-dependent r²SCAN hybrid single point of the host alone in the perfect supercell, with a search for lower electronic states, in our DFT code (576 atoms): 56 s on one H200."]}